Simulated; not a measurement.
{"formula": "La2Pd4AgAl3", "space_group": "P-4m2", "property": "plasma frequency and Fermi velocity", "method": {"name": "r²SCAN", "program": "The DFT code and BoltzTraP2 26.3.1", "known_error": "In our tests on 28 metals, its plasma frequencies missed the measured ones by 13% in the median and were mostly too high, most of all in the magnets Fe and FeSn, at 1.7 and 2.6 times the measured."}, "notes": ["BoltzTraP2 interpolated the bands from 660 irreducible k-points. The sums over the Fermi surface are at 300 K, without spin–orbit coupling. The plasma frequency is Drude's, unscreened. All electrons are taken to have one mean free path λ, which isn't calculated. Correlations that make electrons heavier are left out."], "values": {"plasma_frequency_eV": 4.6, "rms_fermi_velocity_1e5_m_per_s": 5.43, "resistivity_times_mean_free_path_1e-16_ohm_m2": 13.1, "lowest_plasma_frequency_eV": 3.35, "highest_plasma_frequency_eV": 5.11, "resistivity_times_mean_free_path_along_best_axis_1e-16_ohm_m2": 10.3, "resistivity_times_mean_free_path_along_worst_axis_1e-16_ohm_m2": 27.5}, "structure": {"cell": {"a": 4.363, "c": 10.546}, "sites": [["La", "2g", 0, 0.5, 0.2492], ["Pd", "1a", 0, 0, 0], ["Pd", "1b", 0.5, 0.5, 0], ["Pd", "2g", 0, 0.5, 0.6482], ["Ag", "1c", 0.5, 0.5, 0.5], ["Al", "1d", 0, 0, 0.5], ["Al", "2g", 0, 0.5, 0.8848]], "relaxed_in": "r²SCAN", "starting_structure": "a calculated one from the Alexandria database"}, "ground_state": {"method": "r²SCAN", "program": "dft", "energy_above_hull_meV_per_atom": 48, "magnetic_order": "none"}, "notes_on_the_results": {"notes": ["The plasma frequency is 5.11 eV in the ab plane and 3.35 along c, with a root mean square of 4.60. On their own k-mesh, these sums have 0.55 states per eV and atom at the Fermi level.", "The resistivity times λ is 10.3 × 10⁻¹⁶ Ω m² in the ab plane and 27.5 along c, with a harmonic mean of 13.1."]}, "run_times": {"this_property": ["r²SCAN single point with band energies (10 atoms, 256 k-points, bands at 50 k-points): 20 s on 4 vCPUs (AMD EPYC).", "r²SCAN single point with band energies, 6 runs (10 atoms, 256 k-points): from 12 s (bands at 115 k-points) to 31 s (bands at 660 k-points) on 16 vCPUs (AMD EPYC), summing to 2.0 min.", "BoltzTraP2, band interpolation and Boltzmann transport, 4 runs (10 atoms, 9 bands): from 6 s (115 irreducible k-points) to 10 s (660 irreducible k-points) on 4 vCPUs (AMD EPYC), summing to 30 s.", "Together these used 36 vCPU-minutes."]}}